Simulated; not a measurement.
{"formula": "SiP2O7", "space_group": "P2_1/c", "property": "refractive index and optical absorption", "method": {"name": "r²SCAN by independent particles, moved to HSE06's gap, without excitons, local fields, phonons or spin–orbit coupling", "program": "dft", "known_error": "In our tests on 54 crystals with direct gaps over 1.2 eV, it missed the refractive index measured below the gap by 3% on average, while Abbe numbers were about a quarter too high, and absorption near the edge was often only half the measured."}, "notes": ["The onsets share the error of HSE06's gap. In our tests on 19 crystals other than halides to which it gave over 6 eV, HSE06 missed the measured gap, mostly an edge of absorption, by 0.65 eV on average, and was usually too narrow.", "The remaining notes are on the crystal's structure and ground state.", "The gap in r²SCAN is typically 20 to 30% too narrow, by our tests."], "caution": "The crystal's structure or ground state is in some doubt; see the notes after the results.", "values": {"refractive_index_at_long_wavelengths": 1.68, "electronic_permittivity": 2.82, "refractive_index_at_589_nm": 1.69, "refractive_index_at_589_nm_by_polarisation": {"at 33° from a": 1.68, "at 47° from c": 1.69, "along b": 1.7}, "birefringence_at_long_wavelengths": 0.011, "birefringence_at_589_nm": 0.012, "abbe_number": 97, "onset_of_direct_absorption_at_1_per_μm_eV": 8.74, "onset_above_band_gap_eV": 1.24, "onset_of_direct_absorption_at_10_per_μm_eV": 9.3, "direct_absorption_at_589_nm_per_μm": 0, "efficiency_of_an_ideal_solar_cell_0.5_μm_thick_by_direct_absorption_percent": 0.0}, "structure": {"cell": {"a": 4.307, "b": 7.156, "c": 6.294, "beta": 103.78}, "sites": [["Si", "2a", 0, 0, 0], ["P", "4e", 0.3871, 0.1117, 0.6833], ["O", "2d", 0.5, 0, 0.5], ["O", "4e", 0.1495, 0.5107, 0.2626], ["O", "4e", 0.2359, 0.207, 0.0913], ["O", "4e", 0.3102, 0.6433, 0.639]], "relaxed_in": "r²SCAN", "starting_structure": "a calculated one from the Materials Project"}, "ground_state": {"method": "r²SCAN", "program": "dft", "energy_above_hull_meV_per_atom": 63, "magnetic_order": "none"}, "notes_on_the_results": {"notes": ["Every transition is moved up by 1.20 eV, which makes the least direct gap 7.50 eV, as in HSE06. That is also its band gap.", "The transition across r²SCAN's least direct gap, at Γ, is forbidden or nearly so: its Kane energy 2|p|²/m is under 0.01 eV. The first transition at that point whose mean Kane energy is 1 eV or more lies 1.33 eV higher.", "Direct absorption that is under 1 per μm, but can still matter in a thick piece, begins at the least direct gap of 7.50 eV.", "Some polarisation reaches 1 per μm at 8.54 eV, and at 8.82 eV all of them do, a spread of 0.28 eV. The first polarisation lies at 12° from a and the last at 48° from c, 67° apart.", "Up to 14 eV, the mean ε₂, smoothed, has a peak of 3.7 at 12.2 eV.", "The remaining notes are on the crystal's structure and ground state.", "The crystal lies 63 meV per atom above another structure of this formula, a measured one (COD 8103663) in space group P2_1/c too but with its atoms arranged differently."]}, "run_times": {"this_property": ["HSE06 single point with band energies (20 atoms, 36 k-points, bands at 5 k-points): 17 s on 16 vCPUs (AMD EPYC).", "r²SCAN single point with independent-particle optics, 2 runs (20 atoms, 108 k-points): 19 s (1 k-point for the optics, 35 empty bands) and 5.5 min (51 empty bands) on 4 vCPUs (AMD EPYC).", "Together these used 28 vCPU-minutes."]}}